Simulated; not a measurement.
{"property": "energy of a planar fault", "host": "AlAs", "host_structure": "zinc-blende", "fault": "intrinsic stacking fault on (1 1 1)", "condition": "10×10²⁰ free electrons per cm³", "series": ["The intrinsic stacking fault on (1 1 1) in zinc-blende AlAs, by free carriers"], "definition": "The energy is the excess over the perfect crystal, for each unit of the fault's area. The carriers have a uniform background of opposite charge in place of dopants, in the neutral crystal's lattice. The smearing weakens their binding, and a deep level can draw only on the carriers of this short cell.", "method": "r²SCAN, with plane waves and PAW, in a periodic cell of 28 atoms with no vacuum, and one fault in its 46 Å. The stacking defines the structure, so none was searched for. The atoms and the cell relaxed along the normal, keeping the threefold symmetry. The plane waves faded out smoothly about a cutoff of 390 eV, with Gaussian smearing of 0.1 eV, and energies are taken to zero width. It was relaxed on 13×13×1 k-points, and its energy is on 25×25×2. The DFT code's search for lower electronic states ran on each final structure, and included magnetic ones. HSE06, PBEsol and LDA repeated it as single points on r²SCAN's structures, at 300, 300 and 300 eV. The structures were scaled by 0.999 for PBEsol and 0.991 for LDA, which brings the pure host to that functional's own volume. HSE06 took the coarser mesh, and its energies add r²SCAN's change from that to the finer one. There is no spin–orbit coupling, and no vibration or temperature. Neighbours are listed out to 3.00 Å, or to 1.22 times the nearest one's distance if that is more.", "known_errors": "Against measured intrinsic, I2 and single Shockley faults in 20 semiconductors, the median error was 10% (6 mJ/m²) in r²SCAN, 11% in HSE06, 18% in PBEsol and 29% in LDA. r²SCAN missed by a factor of 1.7 to 4.6 in ZnO, where it was low, and in GaN, InN, BeO, ZnS and ZnSe, where it was high. Other stackings' energies weren't checked. Cells half as long again moved 14 faults' energies by 1.2 mJ/m² (0.5%) on average, and at most by 9 (2.5%). The effect of strain or of carriers hasn't been checked against measurements.", "fault_energy_mJ_per_m2": {"r2SCAN": 53.9, "HSE06": 51.7, "PBEsol": 44.2, "LDA": 46.6}, "agreement": "The methods agree on the sign. They span 9.7, or 20% of their mean size.", "at_the_fault_r2SCAN": {"energy_for_each_cell_of_the_plane_meV": 47.0, "area_of_that_cell_ang2": 13.96, "on_the_coarser_mesh_mJ_per_m2": 57.9, "expansion_along_the_normal_ang": 0.018, "layers_by_cubic_or_hexagonal_stacking": "cccccchhcccccc", "nearest_inequivalent_atoms": [{"element": "As", "height_ang": -3.7, "stacking": "cubic", "neighbours_ang": "4 Al at 2.460", "bader_charge_e": -2.14}, {"element": "Al", "height_ang": -2.88, "stacking": "hexagonal", "neighbours_ang": "3 As at 2.459, 1 As at 2.470", "bader_charge_e": 2.09}, {"element": "As", "height_ang": -0.41, "stacking": "hexagonal", "neighbours_ang": "3 Al at 2.462, 1 Al at 2.470", "bader_charge_e": -2.13}, {"element": "Al", "height_ang": 0.41, "stacking": "hexagonal", "neighbours_ang": "3 As at 2.462, 1 As at 2.470", "bader_charge_e": 2.09}, {"element": "As", "height_ang": 2.88, "stacking": "hexagonal", "neighbours_ang": "3 Al at 2.461, 1 Al at 2.470", "bader_charge_e": -2.13}, {"element": "Al", "height_ang": 3.71, "stacking": "cubic", "neighbours_ang": "1 As at 2.455, 3 As at 2.461", "bader_charge_e": 2.1}]}, "perfect_crystal_r2SCAN": {"space_group": "F-43m (216)", "unstrained_cell_to_which_the_indices_refer": {"a_ang": 5.679, "b_ang": 5.679, "c_ang": 5.679, "alpha": 90.0, "beta": 90.0, "gamma": 90.0}, "bulk_modulus_at_fixed_shape_and_sites_GPa": 76, "unstrained_gap_eV": 1.81, "atoms": [{"element": "As", "neighbours_ang": "4 Al at 2.459", "bader_charge_e": -2.14}, {"element": "Al", "neighbours_ang": "4 As at 2.459", "bader_charge_e": 2.1}]}, "structure_r2SCAN": {"space_group": "P3m1 (156)", "cell_ang": [[4.016, 0.0, 0.0], [2.008, 3.478, 0.0], [0.0, 0.0, 45.919]], "atoms_ang": ["Al 0.000 0.000 -0.009", "As 0.000 0.000 2.450", "Al 4.016 2.318 3.269", "As 4.016 2.318 5.728", "Al 2.008 1.159 6.547", "As 2.008 1.159 9.006", "Al 0.000 0.000 9.825", "As 0.000 0.000 12.285", "Al 4.016 2.318 13.102", "As 4.016 2.318 15.562", "Al 2.008 1.159 16.375", "As 2.008 1.159 18.837", "Al 0.000 0.000 19.655", "As 0.000 0.000 22.126", "Al 2.008 1.159 22.954", "As 2.008 1.159 25.424", "Al 0.000 0.000 26.249", "As 0.000 0.000 28.704", "Al 4.016 2.318 29.525", "As 4.016 2.318 31.980", "Al 2.008 1.159 32.798", "As 2.008 1.159 35.256", "Al 0.000 0.000 36.075", "As 0.000 0.000 38.533", "Al 4.016 2.318 39.353", "As 4.016 2.318 41.812", "Al 2.008 1.159 42.632", "As 2.008 1.159 45.091"]}, "run_times": ["r²SCAN relaxation of the perfect crystal, in the DFT code (2 atoms): 7 s on 8 vCPUs (AMD EPYC).", "r²SCAN relaxation of a fault, with single points of it and of the perfect crystal, in the DFT code (28 atoms): 586 s on 16 vCPUs (Intel Xeon 6975P-C).", "HSE06 single points on r²SCAN's structures, in the DFT code (28 atoms): 530 s on 16 vCPUs (AMD EPYC).", "PBEsol search for the perfect crystal's volume, in the DFT code (2 atoms): 4 s on 8 vCPUs (AMD EPYC).", "PBEsol single points on r²SCAN's structures, in the DFT code (28 atoms): 281 s on 16 vCPUs (Intel Xeon).", "LDA search for the perfect crystal's volume, in the DFT code (2 atoms): 10 s on 8 vCPUs (Intel Xeon).", "LDA single points on r²SCAN's structures, in the DFT code (28 atoms): 133 s on 16 vCPUs (AMD EPYC)."]}